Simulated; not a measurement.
{"formula": "ScHfZrCu", "space_group": "P4mm", "property": "orbital make-up of the electronic states", "method": {"name": "r²SCAN, with Löwdin's projections of the states", "program": "our DFT code", "known_error": "In our tests on 61 crystals, our DFT code and VASP agreed within 0.05 eV on a centre and 1 point on a share nine times in ten, but another choice of orbitals often changes a share by 10 to 60% of itself, and typically moves a centre by 0.1 eV, or by 0.3 for an early metal's d and 0.7 for a metal's p."}, "notes": ["Our DFT code projects the states on free atoms' orbitals, made orthogonal by Löwdin's method, and our own script averages over energy, so counts and shares are approximate.", "A shell's centre is the mean energy of the middle 80% of its filled states, over all its element's atoms, and its marks are the means around their 10% and 90% points. Its count includes its share of the bonds, so a formally empty shell has one too.", "Energies are from the Fermi level, and states are counted down to −12 eV, or −17 for Sc 3d, Hf 5d and Zr 4d. A shell may have gaps between its marks, so its centre is a mean and needn't be a level. Weight in a distant band can pull a mark far out, and the centre too.", "Densities of states are of both spins, and are converged to about 5%, except beside narrow peaks and in dips. Those at the Fermi level are averaged over about 0.1 eV, so beside a steep edge they take in its tail.", "The rest of the states lies in shells that aren't named, such as most elements' outer s, or in no orbital, as between the atoms. Most metals' empty p shells aren't projected on, so their neighbours' counts and shares take in part of that weight.", "The d shell of Sc is wide enough to take in part of the neighbours' states, so its weight in the filled states and at the Fermi level can be too high.", "These states are calculated without spin–orbit coupling, which would split Hf 5d."], "values": {"filled_shells": {"Sc 3d": {"electrons_per_atom": 1.8, "centre_eV": -1.39, "lower_mark_eV": -3.7, "upper_mark_eV": -0.2}, "Hf 5d": {"electrons_per_atom": 3.1, "centre_eV": -1.94, "lower_mark_eV": -4.1, "upper_mark_eV": -0.5}, "Zr 4d": {"electrons_per_atom": 3.2, "centre_eV": -1.3, "lower_mark_eV": -2.6, "upper_mark_eV": -0.3}, "Cu 3d": {"electrons_per_atom": 9.6, "centre_eV": -3.52, "lower_mark_eV": -4.0, "upper_mark_eV": -2.7}}, "states_at_the_fermi_level_per_eV_per_atom": 1.0, "mean_states_per_eV_per_atom_in_ranges_from_the_fermi_level": {"−1.5 to 0 eV": 0.94, "−0.3 to 0 eV": 0.86, "0 to 0.3 eV": 1.13, "0 to 1.5 eV": 1.03}, "shares_at_the_fermi_level_percent": {"Sc 3d": 33, "Zr 4d": 26, "Hf 5d": 19, "Cu 3d": 3, "the rest": 19}, "states_at_the_fermi_level_per_eV_per_atom_of_its_element": {"Sc 3d": 1.34, "Hf 5d": 0.76, "Zr 4d": 1.05, "Cu 3d": 0.1}}, "structure": {"cell": {"a": 3.182, "c": 8.014}, "sites": [["Sc", "1a", 0, 0, 0], ["Hf", "1a", 0, 0, 0.419], ["Zr", "1b", 0.5, 0.5, 0.6862], ["Cu", "1b", 0.5, 0.5, 0.2148]], "relaxed_in": "r²SCAN", "starting_structure": "a calculated one from the Alexandria database"}, "ground_state": {"method": "r²SCAN", "program": "our DFT code", "energy_above_hull_meV_per_atom": 51, "magnetic_order": "none"}, "notes_on_the_results": {"notes": ["Within 1.5 eV of the Fermi level the density of states, per eV and atom and averaged over about 0.1 eV, is highest (1.43) at −0.70 eV. It stays above half of that from −2.33 to −0.43 eV, which reaches beyond those 1.5 eV. Within 1.5 eV of the Fermi level it is lowest (0.66) at −0.35 eV."]}, "run_times": {"this_property": ["Our DFT code, r²SCAN single point with density of states (4 atoms, 605 k-points, 3,528-point k-mesh for the density of states): 64 s on 4 vCPUs (Intel Xeon)."]}}